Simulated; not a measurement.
{"formula": "CaCO3", "space_group": "P321", "property": "spontaneous polarisation and its reversal", "method": {"name": "the symmetry of the structure as r²SCAN relaxed it, within 0.03 Å", "program": "dft", "known_error": "A shallow polar well can be lost in this method, as that of SbSI, a real ferroelectric, was in our tests."}, "notes": ["The remaining notes are on the crystal's structure and ground state.", "The gap in r²SCAN is typically 20 to 30% too narrow, by our tests."], "structure": {"cell": {"a": 4.978, "c": 8.618}, "sites": [["Ca", "1a", 0, 0, 0], ["Ca", "2d", "1/3", "2/3", 0.3347], ["C", "1b", 0, 0, 0.5], ["C", "2d", "1/3", "2/3", 0.8296], ["O", "3f", 0.7417, 0, 0.5], ["O", "6g", 0.077, 0.4063, 0.8297]], "relaxed_in": "r²SCAN", "starting_structure": "a calculated one from the Materials Project"}, "values": {"spontaneous_polarisation_μC_per_cm2": 0}, "ground_state": {"method": "r²SCAN", "program": "dft", "energy_above_hull_meV_per_atom": 8, "magnetic_order": "none"}, "notes_on_the_results": {"notes": ["The polar starting structure relaxes into one that isn't polar, and so has nothing to reverse.", "The remaining notes are on the crystal's structure and ground state.", "The crystal's relaxation began in space group C2 with 15 atoms in the primitive cell, and ended within 0.03 Å of the higher symmetry of space group P321.", "The crystal lies 8 meV per atom above another structure of this formula, a measured one (COD 9000965) in space group R-3c."]}}